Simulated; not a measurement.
{"formula": "C10H10Cl2N2", "space_group": "P-1", "property": "spin–orbit splittings at the band edges", "method": {"name": "r²SCAN with spin–orbit coupling", "program": "dft", "known_error": "In our tests on 11 semiconductors with no atom heavier than tellurium, r²SCAN's split-off energies were typically 5% under the measured ones (in Carrier and Wei, arXiv:cond-mat/0403409), while its gaps are usually too narrow, and its spin splittings have had only one test against measurement (Sakano et al., arXiv:1205.3005)."}, "notes": ["The bands, and so the gap, were made self-consistent with spin–orbit coupling, with no atom moved.", "The crystal has an inversion, which with time reversal keeps every level twofold, so no band's spins are split.", "Coordinates of k are in the reciprocal axes of the conventional cell.", "The remaining notes are on the crystal's structure and ground state.", "In a crystal of molecules, the gap in r²SCAN+rVV10 was typically 35 to 45% narrower than by G₀W₀ in our tests."], "structure": {"cell": {"a": 6.06, "b": 9.324, "c": 9.714, "alpha": 107.94, "beta": 91.24, "gamma": 102.45}, "sites": [["C", "2i", -0.0036, 0.5005, 0.2084], ["C", "2i", 0.0115, 0.246, 0.7857], ["C", "2i", 0.1156, 0.3799, 0.7565], ["C", "2i", 0.116, 0.287, 0.1691], ["C", "2i", 0.1935, 0.7649, 0.1482], ["C", "2i", 0.2059, 0.5119, 0.1468], ["C", "2i", 0.2513, 0.6814, 0.5654], ["C", "2i", 0.2628, 0.7189, 0.7297], ["C", "2i", 0.3048, 0.645, 0.1136], ["C", "2i", 0.4641, 0.7702, 0.521], ["H", "2i", 0.1124, 0.1695, 0.1659], ["H", "2i", 0.1013, 0.7123, 0.5285], ["H", "2i", 0.2288, 0.5563, 0.5129], ["H", "2i", 0.2765, 0.3885, 0.7097], ["H", "2i", 0.288, 0.8436, 0.7821], ["H", "2i", 0.4052, 0.6841, 0.7709], ["H", "2i", 0.3837, 0.261, 0.446], ["H", "2i", 0.4597, 0.6546, 0.0595], ["H", "2i", 0.454, 0.7468, 0.4037], ["H", "2i", 0.4875, 0.8953, 0.5722], ["N", "2i", 0.0574, 0.6458, 0.7796], ["N", "2i", 0.2774, 0.3763, 0.1244], ["Cl", "2i", 0.1408, 0.0915, 0.7404], ["Cl", "2i", 0.3105, 0.9302, 0.1044]], "relaxed_in": "r²SCAN+rVV10", "starting_structure": "a measured one from the Crystallography Open Database"}, "values": {"r²SCAN_gap_without_the_coupling_eV": 3.77, "r²SCAN_gap_with_the_coupling_eV": 3.77, "valence_top_at": "Γ", "conduction_bottom_at": "near k = (−0.5, 0.08, 0.33)", "valence_spin_splitting_meV": 0, "valence_spin_splitting_coefficient_α_eV_Å": 0, "conduction_spin_splitting_meV": 0, "conduction_spin_splitting_coefficient_α_eV_Å": 0}, "ground_state": {"method": "r²SCAN+rVV10", "program": "dft", "energy_above_hull_meV_per_atom": 287, "magnetic_order": "none"}, "notes_on_the_results": {"notes": ["Without the coupling, neither edge is a threefold level that lies clear of the other bands, so no split-off energy is given.", "The remaining notes are on the crystal's structure and ground state.", "Its volume ends 7% smaller than in the measured structure from which it began. The calculation leaves out thermal and zero-point expansion.", "Another structure of this formula, a measured one (COD 7114911) in space group C2/c, made of separate Cl and C₁₀H₁₀N₂ groups, lies 65 meV per atom below the crystal."]}, "run_times": {"this_property": ["r²SCAN single point, 2 runs (48 atoms): 8 s (24 k-points) and 19 s (96 k-points) on 16 vCPUs (AMD EPYC).", "r²SCAN single point with band energies, 3 runs (48 atoms, 24 k-points): from 14 s (bands at 45 k-points) to 17 s (bands at 85 k-points) on 16 vCPUs (AMD EPYC), summing to 47 s.", "r²SCAN+SOC single point with band energies (48 atoms, 24 k-points, with a search for the band edges over many further k-points): 21 s on 16 vCPUs (AMD EPYC).", "Together these used 25 vCPU-minutes."]}}